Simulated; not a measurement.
{"material": "amorphous Zr₆₈P₁₉Si₈Pt₅", "family": "amorphous metals", "design": {"base": "Zr", "second": "Si", "second_percent": 8, "third": "P", "third_percent": 19, "fourth": "Pt", "fourth_percent": 5}, "nominal_atomic_percent": {"P": 19.0, "Pt": 5.0, "Si": 8.0, "Zr": 68.0}, "method": "One cell of this glass, which learned potentials quenched from the melt and DFT then relaxed. One cell's values scatter about the glass's. So fast a quench leaves more disorder than a real glass has, and the composition may really crystallise or unmix. VASP then calculated the cells in r²SCAN at one k-point, without spin. A cell counts as relaxed if no force is over 0.15 eV/Å. For the moduli, our DFT code relaxed the atoms of this cell further, to a tolerance of 0.01 eV/Å, in r²SCAN at one k-point, at VASP's volume and with spin treated as in VASP. No atom moved by more than 0.04 Å. Our DFT code then relaxed the atoms again under each of six strains, at ±1%. A cell gives no moduli if an atom then moves by over 0.15 Å. One k-point is coarse for a metal, so a finer mesh could move the moduli either way. The moduli are Voigt's averages, an upper bound. Neighbours are counted within the mean of their solid-angle shells (but within 0.4 Å of the sum of their covalent radii for a pair of B or P with B, Si, P or Ge), and their means are over the atoms. The mean bond length averages each kind of bond's median. The formation energy is from the elements' crystals and molecules, whose runs had their own cutoff and k-meshes, with no correction.", "check_against_measurements": {"summary": "Against measurements on amorphous metals, this method's mean error, and its root-mean-square error in a change, were: density 3% high and 9% (31 cases); Young's modulus 9% low and 17% (58 cases, and 2 with no value). Over amorphous materials of all sorts, they were 1% high and 2% for 50 bond lengths, and 1% high and 13% for 53 coordination numbers. No formation energy or thermal conductivity was compared. Magnetisations were compared almost only for alloys rich in Fe, Co and Ni. The spins start parallel, so a dilute alloy can keep a moment here and really be no ferromagnet, as Co₄₅Y₅₅ did, with 0.12 T. Moduli for which DFT relaxed the atoms under strain, as here, weren't compared with measurements. In those that were, a learned potential proposed how the atoms shift, which relaxes them less fully, and so gives stiffer values. So this record's method is probably further below measured moduli, on average, than that comparison shows.", "properties": {"density": {"bar": "missed, with an error in a change of 9%, against a bar of 5.5% and 80% for predicting no change", "least_change_taken_as_resolved": "10%"}, "Young's modulus": {"bar": "unchecked", "least_change_taken_as_resolved": "22%"}}}, "atoms_in_the_cell": {"P": 18, "Pt": 5, "Si": 8, "Zr": 66}, "density_g_per_cm3": 6.692, "youngs_modulus_gpa": 106.534, "mean_coordination": 11.732, "mean_bond_length_angstrom": 3.054, "formation_energy_ev_per_atom": -0.781, "bulk_modulus_gpa": 117.863, "shear_modulus_gpa": 39.476, "failures": [], "structure_from_the_learned_potential": {"cubic_cell_side_angstrom": 12.46, "positions_angstrom": {"P": [[6.097, 2.642, 11.246], [6.089, 11.059, 1.862], [9.184, 5.88, 0.546], [0.722, 11.914, 2.292], [6.554, 7.363, 3.385], [1.587, 4.113, 12.135], [5.148, 6.66, 0.215], [9.292, 12.281, 3.95], [9.684, 0.047, 11.515], [8.039, 7.73, 8.428], [6.148, 10.044, 5.724], [8.893, 4.812, 4.583], [9.557, 4.149, 10.074], [0.023, 4.342, 4.145], [3.581, 4.595, 4.427], [2.546, 8.114, 4.282], [3.541, 1.963, 1.322], [9.53, 9.589, 1.361]], "Pt": [[9.796, 2.394, 8.175], [10.841, 2.114, 1.029], [12.118, 7.135, 10.136], [0.888, 10.95, 7.471], [6.224, 11.061, 11.953]], "Si": [[2.238, 11.272, 12.419], [6.438, 10.755, 9.529], [10.067, 8.846, 5.302], [11.355, 9.451, 10.511], [1.872, 3.449, 7.689], [0.097, 6.86, 7.633], [3.871, 0.695, 5.226], [3.636, 6.053, 7.858]], "Zr": [[8.727, 0.645, 6.47], [1.462, 8.954, 11.263], [11.753, 4.422, 8.45], [1.703, 5.682, 5.843], [7.262, 2.803, 5.983], [4.415, 3.368, 6.565], [11.183, 7.815, 0.43], [8.035, 9.875, 3.707], [1.729, 9.434, 2.174], [11.252, 10.227, 3.176], [7.47, 0.522, 10.399], [1.616, 2.485, 10.114], [8.629, 3.04, 12.382], [2.851, 0.711, 7.819], [11.524, 1.165, 3.44], [1.742, 5.522, 9.742], [7.276, 8.262, 0.945], [6.475, 8.28, 10.587], [10.446, 11.709, 9.064], [1.077, 1.471, 0.456], [5.719, 12.412, 7.419], [4.859, 9.407, 3.396], [6.944, 5.076, 1.8], [10.566, 8.523, 7.996], [1.24, 11.927, 4.878], [8.673, 12.075, 1.392], [8.181, 10.33, 7.458], [2.133, 8.499, 8.146], [3.985, 0.779, 11.286], [1.897, 4.006, 2.335], [10.492, 4.441, 2.401], [4.33, 3.627, 9.437], [4.923, 2.69, 3.436], [8.834, 10.021, 11.154], [12.369, 1.312, 7.585], [11.672, 11.202, 0.169], [11.603, 4.703, 11.857], [4.169, 4.115, 12.459], [6.256, 5.756, 8.026], [0.369, 6.808, 3.02], [11.16, 1.896, 10.559], [3.531, 12.165, 2.489], [7.715, 7.635, 5.823], [10.623, 3.139, 5.626], [9.397, 6.79, 10.485], [10.974, 6.237, 5.474], [1.736, 2.505, 5.143], [6.108, 1.24, 1.053], [10.934, 11.326, 5.997], [8.97, 5.231, 7.483], [1.961, 6.587, 0.396], [0.39, 8.79, 5.552], [4.582, 7.21, 5.63], [4.201, 9.315, 0.402], [5.353, 8.801, 7.92], [3.966, 6.481, 2.653], [6.285, 5.086, 4.672], [6.849, 5.247, 11.168], [3.486, 10.384, 5.936], [0.957, 11.952, 10.086], [8.346, 2.331, 3.223], [9.295, 7.266, 3.032], [6.4, 12.357, 4.216], [7.263, 2.946, 8.882], [3.774, 10.47, 9.849], [4.001, 7.124, 10.349]]}}, "structure_relaxed_by_dft": {"cubic_cell_side_angstrom": 12.451, "positions_angstrom": {"P": [[6.101, 2.672, 11.273], [6.036, 11.081, 1.89], [9.215, 5.872, 0.538], [0.735, 11.876, 2.284], [6.557, 7.366, 3.347], [1.569, 4.081, 12.147], [5.223, 6.629, 0.243], [9.22, 12.185, 3.961], [9.645, 0.158, 11.574], [8.036, 7.704, 8.412], [6.145, 9.999, 5.718], [8.883, 4.746, 4.522], [9.515, 4.133, 10.086], [0.028, 4.416, 4.138], [3.586, 4.686, 4.398], [2.543, 8.124, 4.292], [3.528, 2.024, 1.351], [9.539, 9.59, 1.34]], "Pt": [[9.766, 2.403, 8.178], [10.798, 1.907, 1.0], [12.123, 7.126, 10.104], [0.863, 10.943, 7.456], [6.191, 11.026, 11.976]], "Si": [[2.264, 11.294, 12.35], [6.441, 10.698, 9.552], [10.058, 8.795, 5.252], [11.341, 9.457, 10.529], [1.83, 3.456, 7.677], [0.068, 6.864, 7.616], [3.916, 0.698, 5.211], [3.609, 6.122, 7.893]], "Zr": [[8.782, 0.67, 6.438], [1.507, 8.941, 11.229], [11.725, 4.436, 8.419], [1.657, 5.726, 5.826], [7.174, 2.678, 5.96], [4.392, 3.591, 6.596], [11.182, 7.835, 0.415], [8.002, 9.81, 3.64], [1.729, 9.411, 2.133], [11.26, 10.204, 3.16], [7.393, 0.518, 10.438], [1.64, 2.414, 10.116], [8.609, 2.927, 12.402], [2.923, 0.841, 7.796], [11.424, 1.056, 3.469], [1.71, 5.482, 9.785], [7.413, 8.161, 0.842], [6.477, 8.23, 10.603], [10.399, 11.788, 9.109], [1.085, 1.496, 0.509], [5.781, 12.354, 7.435], [4.807, 9.405, 3.398], [6.994, 5.02, 1.827], [10.544, 8.568, 7.972], [1.258, 11.982, 4.865], [8.642, 12.02, 1.42], [8.168, 10.329, 7.503], [2.117, 8.507, 8.141], [3.994, 0.818, 11.329], [1.921, 4.091, 2.337], [10.504, 4.359, 2.377], [4.305, 3.634, 9.458], [4.892, 2.685, 3.49], [8.816, 10.068, 11.126], [12.39, 1.28, 7.547], [11.681, 11.259, 0.141], [11.581, 4.706, 11.852], [4.168, 4.135, 12.421], [6.248, 5.75, 8.088], [0.321, 6.87, 2.997], [11.201, 1.902, 10.544], [3.521, 12.181, 2.432], [7.686, 7.659, 5.828], [10.66, 3.118, 5.608], [9.426, 6.802, 10.444], [10.942, 6.19, 5.461], [1.765, 2.555, 5.111], [6.099, 1.252, 1.105], [10.934, 11.255, 6.015], [8.932, 5.184, 7.421], [2.003, 6.596, 0.365], [0.38, 8.815, 5.51], [4.552, 7.149, 5.646], [4.195, 9.302, 0.393], [5.312, 8.793, 7.937], [3.973, 6.529, 2.626], [6.274, 5.1, 4.649], [6.951, 5.208, 11.22], [3.505, 10.416, 5.989], [0.948, 11.887, 10.0], [8.325, 2.272, 3.212], [9.316, 7.222, 3.005], [6.422, 12.327, 4.207], [7.233, 2.926, 8.898], [3.748, 10.568, 9.798], [4.029, 7.106, 10.396]]}}, "run_times": ["tight r²SCAN relaxation in our DFT code, 6 runs (97 to 103 atoms): 46 to 143 s each on 16 vCPUs (AMD EPYC, Intel Xeon).", "r²SCAN relaxations in our DFT code at a strain of each sign, 21 runs (97 to 103 atoms): 92 to 254 s each on 16 vCPUs (AMD EPYC, Intel Xeon)."]}